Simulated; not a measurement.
{"formula": "C6H9KO8", "space_group": "P2_1", "property": "effective masses", "method": {"name": "r²SCAN+rVV10 without spin–orbit coupling or phonons, as the bare bands' conductivity masses, averaged over each edge's carriers at 300 K", "program": "The DFT code and BoltzTraP2 26.3.1", "known_error": "We have no test on bands as narrow as its holes', whose masses depend strongly on the functional, and whose real carriers often hop as small polarons, while in our tests the electrons' masses of 12 semiconductors were 8% off HSE06's."}, "notes": ["A carrier's mass is the harmonic mean over directions.", "The distance to the next band is the least at one k-point, among the states within 0.1 eV of the edge.", "Coordinates of k are in the reciprocal axes of the conventional cell.", "The remaining notes are on the crystal's structure and ground state.", "The gap in r²SCAN+rVV10 is typically 20 to 30% too narrow, by our tests."], "structure": {"cell": {"a": 4.742, "b": 10.689, "c": 8.313, "beta": 90.95}, "sites": [["K", "2a", 0.1667, -0.0001, 0.2829], ["H", "2a", -0.014, 0.864, 0.8884], ["H", "2a", 0.0549, 0.2488, 0.5184], ["H", "2a", 0.1459, 1, 0.7241], ["H", "2a", 0.136, 0.1603, 0.9317], ["H", "2a", 0.253, 0.7782, 0.0785], ["H", "2a", 0.2708, 0.5968, 0.3298], ["H", "2a", 0.3808, 0.2446, 0.1315], ["H", "2a", 0.3547, 0.5201, 0.0418], ["H", "2a", 0.4216, 0.4152, 0.3943], ["C", "2a", 0.2797, 0.7689, 0.6368], ["C", "2a", 0.3041, 0.9586, 0.8053], ["C", "2a", 0.3777, 0.6505, 0.2369], ["C", "2a", 0.4024, 0.2344, 0.6794], ["C", "2a", 0.4806, 0.8665, 0.7063], ["C", "2a", 0.4793, 0.0622, 0.8827], ["O", "2a", 0.1177, 0.815, 0.5245], ["O", "2a", 0.1686, 0.894, 0.9321], ["O", "2a", 0.1679, 0.722, 0.1572], ["O", "2a", 0.2538, 0.1775, 0.5714], ["O", "2a", 0.2738, 0.6616, 0.6892], ["O", "2a", 0.3085, 0.1321, 0.9894], ["O", "2a", 0.3039, 0.3102, 0.2012], ["O", "2a", 0.3771, 0.3449, 0.7201]], "relaxed_in": "r²SCAN+rVV10", "starting_structure": "a measured one from the Crystallography Open Database"}, "values": {"electron_mass_mₑ": 1.9, "electron_masses_by_direction_mₑ": {"along b": 1.1, "at 10° from the normal to the bc plane": 1.9, "at 10° from c": 8.2}, "electron_density_of_states_mass_mₑ": 2.2, "effective_density_of_conduction_states_at_300_K_per_cm3": 8.3e+19, "conduction_bottom_at": "zone-boundary point k = (0.5, 0, −0.5)", "distance_to_the_next_conduction_band_eV": 0.35, "hole_mass_mₑ": 9.3, "hole_masses_by_direction_mₑ": {"at 2° from [101]": 6.0, "along b": 8.7, "at 29° from [10−1]": 24}, "hole_density_of_states_mass_mₑ": 10, "effective_density_of_valence_states_at_300_K_per_cm3": 8.2e+20, "valence_top_at": "near k = (0.14, 0, 0)", "distance_to_the_next_valence_band_eV": 0.0}, "ground_state": {"method": "r²SCAN+rVV10", "program": "dft", "energy_above_hull_meV_per_atom": 153, "magnetic_order": "none"}, "run_times": {"this_property": ["r²SCAN+rVV10 single point with band energies, 7 runs (48 atoms, 36 k-points): from 14 s (bands at 2 k-points) to 75 s (bands at 320 k-points) on 16 vCPUs (AMD EPYC), summing to 5.5 min.", "BoltzTraP2, band interpolation and Boltzmann transport (48 atoms, 7 bands, 613 irreducible k-points): 16 s on 4 vCPUs (Intel Xeon).", "Together these used 89 vCPU-minutes."]}}